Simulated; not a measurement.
{"material": "amorphous Bi₅₇Si₃₁Zn₁₂ oxide", "family": "optical oxide films and glasses", "design": {"base": "Bi", "second": "Zn", "second_percent": 12, "third": "Si", "third_percent": 31, "fourth": null, "fourth_percent": 0}, "nominal_atomic_percent": {"Bi": 21.97, "O": 61.46, "Si": 11.95, "Zn": 4.62}, "method": "One cell of this glass, which learned potentials quenched from the melt and DFT then relaxed. One cell's values scatter about the glass's. Springs kept the hot anions from pairing. So fast a quench leaves more disorder than a real glass has, and the composition may really crystallise or unmix. VASP then calculated the cells in r²SCAN+rVV10 at one k-point, without spin. A cell counts as relaxed if no force is over 0.15 eV/Å. A learned potential proposes how the ions follow a strain or a field, and directions in which it slides are pinned. That can leave one cell's modulus a fifth too high. The moduli are Voigt's averages, an upper bound. Neighbours are counted within 1.32 times the cation's usual distance to its three nearest anions, and their means are over the cations. The mean bond length averages each kind of bond's median. The formation energy is from the elements' crystals and molecules, whose runs had their own cutoff and k-meshes, with no correction. The electrons' responses are plain r²SCAN's. ε∞ and the Born charges are from our DFT code, by perturbation theory on a 3×3×3 mesh, and the ions' part of κ from its r²SCAN+rVV10 forces at one k-point. For the charges and the ions' part, our DFT code first relaxed each cell's atoms and volume again, in r²SCAN+rVV10. ε∞, the other values and any relaxed structure shown are of the cells as VASP had relaxed them. The spectrum is VASP's, of independent electrons on a 2×2×2 mesh, with the empty bands raised by HSE06's shift. Tauc's line is fitted where α is 30,000 to 200,000 per cm, and no gap is given where it ends well below the cells' lowest transitions. The index is at 633 nm, from our DFT code's ε∞, with that spectrum's dispersion.", "check_against_measurements": {"summary": "Against measurements on dense films and bulk glasses of oxides and oxynitrides, this method's mean error, and its root-mean-square error in a change, were: density 1% low and 5% (45 cases); Young's modulus 18% low and 21% (29 cases); index 1% high and 3% (34 cases); dielectric constant κ 3% low and 37% (76 cases); Tauc gap 13% low and 23% (31 cases, and 1 with no value). Over amorphous materials of all sorts, they were 1% high and 2% for 50 bond lengths, and 1% high and 13% for 53 coordination numbers. No formation energy or thermal conductivity was compared. Those cases had ε∞, the Born charges and the forces from VASP, so the index and κ with our DFT code's haven't been compared with measurements.", "properties": {"density": {"bar": "met", "least_change_taken_as_resolved": "12%"}, "Young's modulus": {"bar": "missed, with an error in a change of 21% (23% among films), against a bar of 11% and 64% for predicting no change", "least_change_taken_as_resolved": "26%"}, "refractive index": {"bar": "missed, with an error in a change of 4.1% among films, against a bar of 3.5% and 19% for predicting no change", "least_change_taken_as_resolved": "7%"}, "dielectric constant κ": {"bar": "missed, with an error in a change of 37% (45% among films), against a bar of 15% and 90% for predicting no change", "least_change_taken_as_resolved": "57%"}, "Tauc gap": {"bar": "missed, with an error in a change of 23%, against a bar of 9% and 39% for predicting no change", "least_change_taken_as_resolved": "26%"}, "mean bond length": {"bar": "missed, with an error in a change of 2.7% among films, against a bar of 2% and 22% for predicting no change", "least_change_taken_as_resolved": "4%"}, "mean coordination number": {"bar": "missed, with an error in a change of 13% (15% among films), against a bar of 10% and 69% for predicting no change", "least_change_taken_as_resolved": "17%"}}}, "atoms_in_the_cell": {"Bi": 22, "O": 62, "Si": 12, "Zn": 5}, "density_g_per_cm3": 6.269, "youngs_modulus_gpa": 53.657, "mean_coordination": 4.872, "mean_bond_length_angstrom": 2.104, "formation_energy_ev_per_atom": -1.913, "static_dielectric_constant": 16.639, "refractive_index": 2.026, "tauc_gap_ev": 3.645, "bulk_modulus_gpa": 40.027, "shear_modulus_gpa": 21.016, "electronic_dielectric_constant": 3.898, "hse06_gap_between_levels_at_gamma_ev": 3.966, "failures": [], "structure_from_the_learned_potential": {"cubic_cell_side_angstrom": 12.005, "positions_angstrom": {"Bi": [[8.494, 6.876, 1.482], [4.754, 6.928, 1.81], [1.872, 5.86, 10.352], [5.047, 0.759, 9.69], [4.662, 7.623, 5.336], [10.021, 3.32, 2.184], [0.232, 10.376, 5.931], [8.67, 8.273, 5.409], [3.08, 9.33, 11.396], [1.491, 2.029, 2.342], [6.816, 9.561, 11.815], [8.152, 7.029, 8.87], [8.383, 0.575, 11.182], [11.932, 3.305, 11.448], [9.718, 10.512, 2.417], [3.333, 4.05, 5.047], [11.658, 8.738, 11.733], [11.222, 0.947, 8.645], [0.6, 6.765, 5.852], [9.839, 3.476, 6.057], [6.684, 4.822, 4.645], [8.208, 4.059, 10.305]], "O": [[8.261, 9.986, 7.632], [0.424, 6.028, 8.781], [4.787, 2.532, 8.275], [7.134, 4.616, 2.219], [1.197, 0.629, 9.312], [8.657, 10.68, 10.307], [0.254, 11.814, 4.38], [9.626, 8.483, 9.357], [5.193, 10.958, 8.513], [0.963, 10.271, 10.635], [6.155, 2.092, 2.008], [0.035, 6.174, 3.827], [2.482, 5.879, 5.397], [7.997, 9.85, 3.819], [11.223, 1.198, 1.654], [4.956, 8.413, 0.203], [2.384, 3.135, 0.443], [3.583, 8.005, 3.204], [3.773, 8.84, 9.488], [1.327, 2.238, 4.579], [6.249, 11.643, 11.53], [10.322, 6.812, 5.49], [5.949, 10.589, 2.218], [9.913, 3.612, 0.054], [9.724, 5.525, 8.453], [6.741, 6.835, 5.288], [5.639, 9.508, 4.761], [9.189, 1.131, 7.11], [1.599, 7.777, 10.899], [10.302, 5.692, 2.103], [1.009, 8.717, 4.771], [4.8, 4.22, 1.036], [7.2, 0.968, 8.927], [9.427, 8.789, 1.146], [0.264, 5.4, 11.625], [3.225, 11.567, 10.674], [0.131, 3.703, 1.985], [2.633, 5.722, 1.197], [6.518, 8.049, 2.638], [10.727, 2.059, 4.768], [10.218, 10.069, 5.412], [5.297, 4.459, 6.442], [9.723, 4.634, 4.268], [6.633, 4.523, 8.783], [1.1, 0.482, 11.995], [4.784, 5.38, 4.002], [11.353, 10.673, 0.845], [0.166, 0.86, 6.692], [7.065, 0.057, 6.282], [6.935, 3.327, 11.818], [11.57, 4.464, 6.85], [5.428, 8.741, 7.332], [9.131, 7.247, 3.515], [6.435, 8.886, 9.779], [2.933, 3.634, 2.871], [8.432, 11.73, 1.202], [0.561, 7.948, 1.52], [7.08, 2.684, 6.912], [11.31, 3.626, 9.348], [10.66, 0.61, 11.098], [10.592, 10.864, 8.411], [8.116, 6.138, 10.778]], "Si": [[11.537, 0.225, 0.405], [5.166, 9.327, 8.836], [6.454, 9.551, 3.327], [10.364, 6.123, 3.867], [3.204, 4.197, 1.333], [5.876, 3.564, 7.704], [9.271, 10.025, 8.928], [0.134, 1.29, 5.121], [6.287, 3.532, 1.295], [1.622, 11.768, 10.588], [11.257, 4.964, 8.415], [7.562, 1.185, 7.354]], "Zn": [[6.422, 0.302, 1.621], [0.507, 5.872, 1.632], [1.681, 8.226, 3.022], [9.094, 11.312, 6.353], [6.239, 10.418, 6.673]]}}, "structure_relaxed_by_dft": {"cubic_cell_side_angstrom": 11.832, "positions_angstrom": {"Bi": [[8.34, 6.729, 1.434], [4.683, 6.759, 1.782], [1.956, 5.75, 10.266], [4.979, 0.769, 9.565], [4.592, 7.331, 5.276], [9.859, 3.22, 2.207], [0.245, 10.29, 5.869], [8.51, 8.157, 5.347], [3.046, 9.237, 11.325], [1.51, 1.906, 2.34], [6.762, 9.461, 11.707], [7.882, 6.92, 8.768], [8.275, 0.62, 11.039], [11.827, 3.154, 11.307], [9.59, 10.253, 2.422], [3.288, 3.923, 4.999], [11.453, 8.554, 11.482], [10.96, 0.983, 8.549], [0.578, 6.664, 5.894], [9.666, 3.518, 6.042], [6.614, 4.601, 4.494], [8.22, 3.979, 10.142]], "O": [[8.078, 9.871, 7.435], [0.464, 5.98, 8.7], [4.685, 2.597, 8.172], [7.085, 4.558, 2.14], [1.141, 0.757, 9.206], [8.508, 10.536, 10.112], [0.281, 11.766, 4.32], [9.467, 8.334, 9.119], [5.168, 10.75, 8.39], [0.929, 10.125, 10.403], [6.1, 2.086, 2.128], [0.045, 6.032, 3.848], [2.478, 5.766, 5.443], [7.812, 9.838, 3.786], [11.091, 1.096, 1.712], [4.902, 8.26, 0.176], [2.384, 2.999, 0.363], [3.488, 7.83, 3.166], [3.715, 8.687, 9.406], [1.347, 2.328, 4.541], [6.148, 11.572, 11.369], [10.131, 6.682, 5.491], [5.735, 10.441, 2.167], [9.76, 3.474, 0.042], [9.579, 5.373, 8.378], [6.763, 6.616, 5.123], [5.5, 9.344, 4.731], [9.026, 1.196, 6.868], [1.623, 7.662, 10.838], [10.157, 5.551, 2.092], [1.013, 8.615, 4.753], [4.781, 4.116, 0.922], [7.129, 1.044, 8.774], [9.167, 8.685, 0.96], [0.267, 5.268, 11.441], [3.197, 11.411, 10.45], [0.153, 3.59, 1.937], [2.632, 5.603, 1.053], [6.444, 7.948, 2.595], [10.574, 2.19, 4.629], [10.074, 9.959, 5.256], [5.166, 4.565, 6.379], [9.371, 4.649, 4.217], [6.536, 4.59, 8.71], [1.151, 0.422, 0.043], [4.71, 5.299, 3.871], [11.28, 10.409, 0.875], [0.118, 1.037, 6.637], [6.854, 0.138, 6.134], [6.91, 3.115, 11.641], [11.484, 4.481, 6.735], [5.357, 8.478, 7.25], [9.172, 7.338, 3.4], [6.398, 8.652, 9.657], [2.938, 3.56, 2.789], [8.308, 11.558, 1.224], [0.438, 7.768, 1.521], [6.957, 2.785, 6.794], [11.227, 3.509, 9.174], [10.549, 0.536, 10.982], [10.429, 10.702, 8.184], [8.042, 6.041, 10.718]], "Si": [[11.418, 0.134, 0.454], [5.112, 9.12, 8.726], [6.293, 9.439, 3.294], [10.208, 6.066, 3.84], [3.189, 4.076, 1.246], [5.755, 3.658, 7.621], [9.107, 9.882, 8.725], [0.121, 1.402, 5.065], [6.247, 3.436, 1.256], [1.591, 11.616, 10.394], [11.146, 4.9, 8.326], [7.405, 1.253, 7.186]], "Zn": [[6.341, 0.314, 1.643], [0.443, 5.743, 1.611], [1.581, 8.07, 2.997], [8.893, 11.199, 6.12], [6.086, 10.259, 6.539]]}}, "run_times": ["r²SCAN response to a field in our DFT code, 8 runs (99 to 101 atoms): 29 to 48 s each on one H100.", "r²SCAN+rVV10 relaxation in our DFT code, 4 runs (99 to 101 atoms): 80 to 158 s each on 8 vCPUs (AMD EPYC, Intel Xeon).", "r²SCAN+rVV10 force constants in our DFT code, along moves proposed by the learned potential PET-MAD-S 1.6, 4 runs (99 to 101 atoms): 172 to 301 s each on 8 vCPUs (AMD EPYC, Intel Xeon)."]}